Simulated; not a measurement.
{"formula": "NdPt2", "space_group": "Fd-3m", "property": "relaxed structure and ground state", "method": {"name": "vdW-DF3-opt2", "program": "VASP 6.6.1", "in_general": "The crystal is relaxed with density functional theory in VASP, a plane-wave PAW code, using vdW-DF3-opt2, a nonlocal van der Waals functional, with spin. DFT starts from a learned potential's guess (PET-MAD or PET-OMat) where that lies near the starting structure, and from the starting structure too where the guess goes far. A few collinear magnetic orders are tried wherever a moment survives, and the relaxation keeps the starting symmetry unless such an order lowers it. All this is at 0 K, for perfectly ordered crystals, without zero-point energy, spin–orbit coupling or a Hubbard U. VASP gives the energies, forces and stresses, and our own optimiser moves the atoms and the cell, with the stress corrected for the finite cutoff.", "caveats": ["Holding 4f in the core can leave false steps in formation energy against La and Lu, which keep it in the valence. We haven't measured them in vdW-DF3-opt2. A frozen 4f shell overstates the lanthanides' contraction. In our r²SCAN tests against measured cells, insulators' volumes were typically 2% too large with Pr or Nd and 1 to 2% too small with Dy to Tm, against 0.5% too large with Y, La or Lu.", "Our PAW files hold the 4f electrons of Nd in the core, as those of a trivalent ion, so its 4f moments and levels are left out unless a method treats that shell by name."]}, "notes": ["Nd is calculated as trivalent, with its 4f electrons held in the core, so their moment and levels are left out.", "Holding 4f in the core can leave false steps in formation energy against La and Lu, which keep it in the valence. We haven't measured them in vdW-DF3-opt2. A frozen 4f shell overstates the lanthanides' contraction. In our r²SCAN tests against measured cells, insulators' volumes were typically 2% too large with Pr or Nd and 1 to 2% too small with Dy to Tm, against 0.5% too large with Y, La or Lu."], "values": {"volume_Å3_per_atom": 19.38, "density_g_per_cm3": 15.26, "formation_energy_eV_per_atom": -1.071, "band_gap_eV": 0.0, "magnetic_order_without_4f_moments": "none"}, "structure": {"origin_choice": 2, "cell": {"a": 7.748}, "sites": [["Nd", "8a", 0.125, 0.125, 0.125], ["Pt", "16d", 0.5, 0.5, 0.5]], "relaxed_in": "vdW-DF3-opt2", "starting_structure": "a measured one from the Crystallography Open Database", "before_relaxation": {"space_group": "Fd-3m", "origin_choice": 2, "cell": {"a": 7.694}, "sites": [["Nd", "8a", 0.125, 0.125, 0.125], ["Pt", "16d", 0.5, 0.5, 0.5]]}}, "measured": ["Measured at an unlisted temperature: a = 7.694 Å (Compton and Matthias, Acta Crystallographica 12, 651, 1959; COD 2310887). The relaxed volume is 2.1% larger."], "notes_on_the_results": {"notes": ["Relaxed NdPt₂: space group Fd-3m, 6 atoms in the primitive cell, 19.38 Å³ per atom, 15.26 g/cm³", "Neighbours: Nd has 12 Pt at 3.21 Å and 4 Nd at 3.35 Å. Pt has 6 Pt at 2.74 Å and 6 Nd at 3.21 Å [icosahedron].", "Formation energy: −1.071 eV per atom, from double hcp Nd (space group P6_3/mmc) and fcc Pt (space group Fm-3m).", "Magnetism: no moments. No lower state came from starting with parallel spins. Nd's 4f moment is left out, since its 4f electrons are held in the core.", "Band gap (vdW-DF3-opt2): none, so it is a metal. The density of states at the Fermi level, averaged over about 0.1 eV, is 0.31 per eV per atom."]}, "run_times": {"this_calculation": ["The learned potential PET-OMat, first guess at the structure, which DFT may not use (6 atoms): 8 s on 4 vCPUs (Intel Xeon).", "VASP, vdW-DF3-opt2 single point, 4 runs (6 atoms): from 19 s (6×6×6 k-mesh, light settings) to 49 s (6×6×6 k-mesh, spin-polarised, light settings) on 16 vCPUs, summing to 2.2 min.", "The learned potential PET-OMat, finite-difference Hessian to precondition DFT's relaxation (6 atoms): 10 s on 4 vCPUs (Intel Xeon).", "VASP, vdW-DF3-opt2 relaxation (6 atoms, 6×6×6 k-mesh, 2 steps): 47 s on 16 vCPUs (Intel Xeon).", "VASP, vdW-DF3-opt2 single point with band energies (6 atoms, 7×7×7 k-mesh, bands at 45 k-points): 42 s on 16 vCPUs (Intel Xeon).", "Together these used 60 vCPU-minutes."]}}